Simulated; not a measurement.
{"formula": "La2Pd2Bi", "space_group": "P4/mbm", "property": "surface energy and work function", "of": {"face": "(1 1 0)", "termination": "half a plane of Bi, with La at 0.77 Å beneath it as cut"}, "method": {"name": "r²SCAN+rVV10 on a slab", "program": "dft", "known_error": "In our r²SCAN tests, work functions were 0.2 eV too low on average and up to 0.7 (37 faces of 16 crystals), and five elements' mean surface energies within 21% of measurement; compounds' are untested."}, "notes": ["The surface stress is rough: in our test on one face of a metal, it went from 0.8 to 1.9 N/m with the mesh and the thickness.", "The cut leaves half of one plane on each side, and a face that ends in a whole plane can have very different values.", "The cut breaks 17.6 La–Bi (3.53 Å), 8.8 La–Pd (2.99 Å) and 8.8 Pd–Bi (3.10 Å) bonds per nm², for the two new faces together.", "The slab is bare and stoichiometric. A learned potential (PET-OMat) chose its cut and starting positions, from which r²SCAN+rVV10 relaxed it. A reconstruction may have been missed, and no other thickness was tried.", "The values leave out spin–orbit coupling."], "values": {"surface_energy_J_per_m2": 1.13, "work_function_eV": 3.78, "tensile_surface_stress_averaged_over_directions_N_per_m": 0.9, "outer_atoms_move_out_from_slab_middle_A": {"Bi": -0.25}}, "structure": {"cell": {"a": 7.814, "c": 4.105}, "sites": [["La", "4g", 0.1805, 0.6805, 0], ["Pd", "4h", 0.377, 0.877, 0.5], ["Bi", "2b", 0, 0, 0.5]], "relaxed_in": "r²SCAN+rVV10", "starting_structure": "a calculated one from the Alexandria database", "slab": {"atoms": 60, "thickness_A": 16.6, "surface_cell": {"a": 8.21, "b": 11.05, "gamma": 90.0}}}, "ground_state": {"method": "r²SCAN+rVV10", "program": "dft", "energy_above_hull_meV_per_atom": 61, "magnetic_order": "none"}, "notes_on_the_results": {"notes": ["Another cut of this face gives 1.14 J/m², as the mean of its two sides."]}, "run_times": {"this_property": ["The learned potential PET-OMat, first guess at the structure, which DFT may not use (10 atoms): 9 s on 4 vCPUs (Intel Xeon).", "The learned potential PET-OMat, screening and relaxations of candidate slabs, 3 runs (at most 112 atoms): from 23 s (1 face) to 2.5 min (11 faces) on 16 vCPUs, summing to 3.9 min.", "r²SCAN+rVV10 relaxation in a fixed cell, 5 runs (cell with vacuum): from 60 s (20 atoms, 45 k-points, 5 steps) to 2.6 min (60 atoms, 20 k-points, 6 steps) on 16 vCPUs (Intel Xeon), summing to 9.1 min.", "r²SCAN+rVV10 single point, 10 runs: from 27 s (10 atoms, 840 k-points) to 2.1 min (60 atoms, 35 k-points, cell with vacuum) on 16 vCPUs, summing to 9.2 min.", "Together these used 5.9 vCPU-hours.", "These runs were for 5 cuts of its faces together."]}}